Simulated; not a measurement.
{"material": "amorphous SiO₂/largely crystalline HfO₂ with an oxide layer of 75% B and 25% Hg", "family": "dipole layers between amorphous silica and largely crystalline hafnia", "design": {"dopant": "Hg", "codopant": "B", "share": 75}, "added_cations_1e14_per_cm2": {"B": 5.44, "Hg": 1.81}, "method": "Learned potentials made this structure. NEP89 quenched the two films, and PET-MAD relaxed them, and then, with every mass set to 25 u, melted the middle of the stack at 5000 K, held it at 3200 K for 4.5 ps, cooled it to 1400 K in 9 ps and then to 100 K, and relaxed it. r²SCAN at 500 eV (PAW, Γ point, dipole correction) then relaxed it for up to 12 steps, towards 0.12 eV/Å. Atoms tagged 0 stayed where the potentials put them, and those tagged 2 moved as one body. The undoped stacks' and crystalline oxides' values were calculated beforehand in the DFT code, with the same PAW files. A threshold shift is the vacuum step of a blank, which is the same stack with a layer of HfO₂, less this stack's.", "check_against_measurements": "This method missed its check: for six elements, differences between mean shifts were 0.32 V off, where 0.25 was allowed and predicting no change gives 0.44. That supports a large change's direction, and not its size. The other quantities are unchecked. No measured shift was compared for B. No measured shift was compared for Hg.", "limits": "There is no silicon channel, gate metal or fixed charge, and the layer was put at the interface by hand. The potentials have no explicit long-range electrostatics. PET-MAD's energies favour large dipoles more than r²SCAN's do, so it probably exaggerates differences between layers. The slab's free faces can set its gap. The melt's height is fixed by an assumed volume for each oxide, which the added thickness mostly repeats.", "note": "This is one small glass. Its step scatters from glass to glass by 0.6 to 1.2 V, depending on the layer, so only the mean of many is a prediction. A state's shares are as the DFT code divides it among the atoms, and another division would give other shares.", "zero_of_the_shifts": "The blank only adds HfO₂ to HfO₂, which should shift nothing, yet its vacuum step lies 0.26 ± 0.05 V from that of the stack with no layer, for an unknown cause. So the zero of these shifts is unsure by about that much, and those from the blank were mostly more negative than the measured ones.", "threshold_shift_of_all_cells_V": {"mean": -0.563, "standard_error": 0.1, "cells": 96, "mean_from_the_stack_with_no_layer": -0.303}, "r2SCAN": {"vacuum_step_hafnia_less_silica_eV": -0.91, "slab_gap_eV": 3.196, "highest_filled_state_shares": {"O": 0.82, "Si": 0.04, "Hf": 0.0, "B": 0.0, "Hg": 0.14}, "lowest_empty_state_shares": {"O": 0.5, "Si": 0.03, "Hf": 0.1, "B": 0.03, "Hg": 0.33}, "threshold_shift_V": -0.792, "largest_force_left_eV_per_angstrom": 0.064, "dopants": {"B": {"effective_coordination_number": 2.95, "oxygen_bond_angstrom": 1.369, "share_of_its_oxygens_on_Si": 0.27, "share_of_its_oxygens_on_Hf": 0.67}, "Hg": {"effective_coordination_number": 2.44, "oxygen_bond_angstrom": 2.078, "share_of_its_oxygens_on_Si": 0.6, "share_of_its_oxygens_on_Hf": 0.4}}, "Si_O_Si_bridges": 43, "oxygens_on_one_Si": 9, "O_O_bonds": 0}, "structure_from_the_learned_potentials": {"cell_angstrom": [10.5, 10.5, 29.0], "elements": "O O O O O Si Si Si Si O Si Si O O O O O O O O Si Si O O Si Si O O O O Si O O Si Si O O Si O O Si Si Si Si O Si O O O O O O Si Si O O O Si O O O O O Si O O O O O Si O O Hf O Hf Hf Hf Hf O O O O O O O O O O O Hf O O O O O O O O O O O O O O Hf Hf Hf O O O O O Hf Hf Hf O O O O O Hf Hf Hf Hf Hf Hf O Hf O Hf Hf O O O O O Hf Hf O O Hf O O O O O O B B O O O O B Hg Hg B O B O O O B", "tags": "0110100111100100111001010110001111000011111110111000011100000000001110012211112111212112212221211212122112122121212112121221222211221111212221121111111111111111111", "positions_angstrom": [[1.5, 6.109, 8.771], [10.467, 1.722, 11.692], [9.955, 9.566, 12.097], [9.453, 1.032, 5.444], [9.187, 6.963, 12.436], [4.208, 8.184, 6.449], [9.647, 2.476, 6.239], [8.826, 5.599, 13.26], [10.33, 7.986, 11.934], [3.919, 9.911, 11.086], [8.252, 4.627, 9.548], [3.072, 6.487, 8.638], [7.533, 4.379, 8.14], [9.523, 4.344, 12.472], [8.498, 3.562, 5.825], [2.8, 2.696, 7.763], [2.232, 1.497, 10.121], [1.17, 3.64, 11.138], [4.871, 4.962, 11.818], [9.347, 2.106, 7.802], [7.524, 4.675, 6.554], [10.066, 3.411, 11.343], [7.769, 8.031, 7.883], [0.322, 2.545, 14.753], [6.704, 9.218, 7.912], [0.072, 6.739, 9.094], [7.221, 5.381, 13.164], [3.265, 4.152, 5.679], [8.193, 6.123, 6.169], [9.105, 8.671, 5.643], [1.674, 2.114, 11.479], [2.22, 1.846, 12.969], [9.18, 0.391, 9.934], [6.664, 1.546, 12.068], [9.963, 10.041, 5.955], [0.976, 9.902, 5.436], [5.645, 8.907, 6.728], [2.952, 1.328, 8.628], [6.203, 0.807, 10.746], [1.699, 6.459, 14.809], [6.447, 4.709, 11.9], [4.027, 6.366, 11.724], [9.37, 0.424, 11.513], [1.655, 1.678, 14.553], [9.526, 5.597, 9.506], [2.338, 2.895, 6.206], [8.155, 0.967, 12.388], [3.579, 6.602, 10.179], [7.159, 5.237, 10.54], [3.351, 7.867, 7.802], [0.69, 3.065, 6.074], [9.98, 10.101, 7.578], [4.397, 5.188, 6.317], [5.058, 10.327, 10.091], [5.897, 9.152, 9.32], [2.81, 2.18, 15.718], [5.934, 4.643, 6.114], [2.359, 10.478, 6.051], [3.961, 5.355, 7.885], [3.424, 9.337, 5.629], [2.252, 0.192, 7.683], [2.692, 1.472, 5.456], [4.458, 0.77, 8.891], [8.807, 7.499, 6.776], [10.143, 7.243, 7.639], [4.354, 6.725, 5.702], [0.132, 7.774, 10.344], [8.979, 3.278, 10.168], [6.722, 3.128, 11.931], [9.003, 0.622, 8.359], [7.481, 0.161, 7.929], [1.112, 7.759, 12.887], [3.941, 5.048, 23.135], [5.091, 3.297, 23.56], [8.399, 8.148, 19.54], [2.983, 10.486, 16.481], [2.665, 8.315, 19.419], [8.278, 9.069, 16.248], [10.341, 3.307, 23.564], [1.629, 10.256, 19.868], [4.198, 0.236, 14.72], [3.877, 6.576, 15.779], [2.649, 3.305, 23.511], [9.452, 0.123, 16.699], [5.412, 5.049, 21.746], [1.987, 8.999, 17.582], [1.383, 1.103, 17.671], [5.41, 8.55, 21.744], [10.338, 10.306, 23.559], [10.134, 6.511, 16.217], [7.896, 10.304, 23.51], [7.938, 8.554, 21.552], [5.412, 1.552, 21.741], [7.136, 8.762, 18.012], [2.646, 10.302, 23.507], [4.608, 8.51, 19.17], [0.857, 5.48, 17.43], [2.69, 1.557, 21.552], [9.224, 10.292, 19.492], [2.688, 8.556, 21.547], [9.046, 2.99, 18.415], [5.088, 10.301, 23.556], [5.086, 6.799, 23.559], [6.808, 7.138, 16.084], [4.937, 7.213, 17.306], [1.276, 10.307, 22.034], [2.403, 1.665, 19.268], [7.939, 5.053, 21.554], [10.337, 6.803, 23.56], [3.443, 6.429, 18.466], [7.894, 6.807, 23.51], [2.903, 3.45, 17.784], [6.53, 3.301, 22.034], [7.972, 1.587, 19.395], [1.28, 3.307, 22.036], [8.464, 5.691, 17.183], [6.808, 6.815, 19.924], [7.941, 1.556, 21.553], [6.594, 0.066, 19.985], [7.898, 3.304, 23.511], [1.978, 5.133, 18.952], [3.939, 8.55, 23.132], [9.189, 8.554, 23.138], [7.781, 5.118, 19.316], [6.526, 6.801, 22.035], [9.192, 5.053, 23.138], [2.645, 6.806, 23.503], [3.944, 1.55, 23.135], [1.412, 6.855, 19.933], [0.146, 10.008, 18.096], [6.527, 10.302, 22.034], [0.161, 8.556, 21.748], [1.468, 3.333, 19.889], [6.928, 3.284, 19.91], [9.256, 6.392, 19.632], [5.694, 1.866, 15.616], [9.193, 1.556, 23.139], [5.577, 10.076, 18.387], [0.162, 1.56, 21.748], [2.69, 5.051, 21.55], [1.275, 6.805, 22.031], [9.516, 8.078, 15.157], [3.939, 0.805, 18.251], [0.16, 5.055, 21.746], [9.693, 8.187, 17.753], [6.848, 1.169, 17.604], [2.734, 6.054, 12.711], [2.867, 3.403, 16.423], [2.828, 5.826, 15.443], [4.616, 9.187, 16.717], [6.24, 5.552, 17.72], [2.772, 4.479, 15.596], [1.625, 0.125, 14.988], [7.192, 6.095, 16.861], [4.312, 9.253, 13.18], [9.935, 2.774, 16.585], [5.211, 1.124, 14.534], [4.952, 7.474, 12.38], [6.619, 1.048, 16.232], [7.045, 10.482, 15.518], [5.681, 1.224, 13.281], [9.433, 5.438, 14.723], [1.844, 6.756, 13.438]]}, "structure_after_r2SCAN": {"cell_angstrom": [10.5, 10.5, 29.0], "elements": "O O O O O Si Si Si Si O Si Si O O O O O O O O Si Si O O Si Si O O O O Si O O Si Si O O Si O O Si Si Si Si O Si O O O O O O Si Si O O O Si O O O O O Si O O O O O Si O O Hf O Hf Hf Hf Hf O O O O O O O O O O O Hf O O O O O O O O O O O O O O Hf Hf Hf O O O O O Hf Hf Hf O O O O O Hf Hf Hf Hf Hf Hf O Hf O Hf Hf O O O O O Hf Hf O O Hf O O O O O O B B O O O O B Hg Hg B O B O O O B", "tags": "0110100111100100111001010110001111000011111110111000011100000000001110012211112111212112212221211212122112122121212112121221222211221111212221121111111111111111111", "positions_angstrom": [[1.5, 6.109, 8.771], [10.477, 1.764, 11.665], [9.966, 9.596, 12.074], [9.453, 1.032, 5.444], [9.193, 6.986, 12.35], [4.208, 8.184, 6.449], [9.647, 2.476, 6.239], [8.859, 5.641, 13.208], [10.337, 8.022, 11.889], [4.027, 9.987, 11.146], [8.248, 4.649, 9.543], [3.072, 6.487, 8.638], [7.533, 4.379, 8.14], [9.524, 4.366, 12.426], [8.498, 3.562, 5.825], [2.8, 2.696, 7.763], [2.222, 1.492, 10.098], [1.144, 3.685, 11.024], [4.892, 4.972, 11.811], [9.347, 2.106, 7.802], [7.524, 4.675, 6.554], [10.053, 3.443, 11.288], [7.769, 8.031, 7.883], [0.332, 2.73, 14.63], [6.704, 9.218, 7.912], [0.076, 6.743, 9.088], [7.252, 5.406, 13.156], [3.265, 4.152, 5.679], [8.193, 6.123, 6.169], [9.105, 8.671, 5.643], [1.669, 2.181, 11.414], [2.251, 2.001, 12.889], [9.2, 0.406, 9.928], [6.7, 1.586, 11.97], [9.963, 10.041, 5.955], [0.976, 9.902, 5.436], [5.645, 8.907, 6.728], [2.952, 1.328, 8.628], [6.308, 0.858, 10.618], [1.762, 6.615, 14.779], [6.472, 4.745, 11.892], [4.05, 6.371, 11.707], [9.389, 0.457, 11.504], [1.642, 1.832, 14.445], [9.543, 5.588, 9.501], [2.338, 2.895, 6.206], [8.174, 1.008, 12.372], [3.588, 6.599, 10.172], [7.168, 5.293, 10.529], [3.351, 7.867, 7.802], [0.69, 3.065, 6.074], [9.98, 10.101, 7.578], [4.397, 5.188, 6.317], [5.109, 10.359, 10.084], [5.9, 9.147, 9.316], [2.812, 2.294, 15.59], [5.934, 4.643, 6.114], [2.359, 10.478, 6.051], [3.961, 5.355, 7.885], [3.424, 9.337, 5.629], [2.252, 0.192, 7.683], [2.692, 1.472, 5.456], [4.458, 0.77, 8.891], [8.807, 7.499, 6.776], [10.143, 7.243, 7.639], [4.354, 6.725, 5.702], [0.129, 7.814, 10.299], [8.939, 3.279, 10.148], [6.764, 3.169, 11.893], [9.003, 0.622, 8.359], [7.481, 0.161, 7.929], [1.139, 7.791, 12.803], [3.887, 5.196, 22.907], [5.037, 3.445, 23.332], [8.319, 8.298, 19.325], [2.936, 10.568, 16.305], [2.646, 8.475, 19.218], [8.264, 9.168, 16.024], [10.287, 3.455, 23.336], [1.595, 10.394, 19.653], [4.157, 0.315, 14.565], [3.941, 6.677, 15.76], [2.595, 3.453, 23.283], [9.388, 0.255, 16.507], [5.357, 5.196, 21.518], [1.903, 9.11, 17.382], [1.307, 1.265, 17.493], [5.356, 8.698, 21.516], [10.283, 10.454, 23.331], [10.221, 6.686, 16.095], [7.841, 10.452, 23.281], [7.883, 8.702, 21.324], [5.358, 1.7, 21.513], [7.043, 8.872, 17.772], [2.592, 10.45, 23.278], [4.582, 8.749, 18.992], [0.951, 5.64, 17.298], [2.636, 1.705, 21.323], [9.169, 10.458, 19.292], [2.634, 8.704, 21.319], [8.985, 3.212, 18.252], [5.034, 10.449, 23.328], [5.032, 6.947, 23.331], [6.887, 7.244, 15.878], [5.045, 7.347, 17.266], [1.222, 10.455, 21.805], [2.376, 1.817, 19.052], [7.885, 5.201, 21.326], [10.283, 6.951, 23.332], [3.537, 6.573, 18.407], [7.84, 6.955, 23.282], [2.949, 3.565, 17.649], [6.476, 3.449, 21.806], [7.923, 1.747, 19.186], [1.225, 3.455, 21.808], [8.537, 5.824, 17.004], [6.727, 6.946, 19.644], [7.887, 1.704, 21.325], [6.538, 0.221, 19.744], [7.844, 3.452, 23.283], [2.043, 5.276, 18.836], [3.885, 8.698, 22.904], [9.135, 8.702, 22.909], [7.794, 5.225, 19.082], [6.471, 6.948, 21.807], [9.138, 5.201, 22.91], [2.591, 6.954, 23.274], [3.89, 1.698, 22.907], [1.387, 7.01, 19.71], [0.091, 10.162, 17.902], [6.473, 10.45, 21.806], [0.106, 8.704, 21.519], [1.422, 3.47, 19.678], [6.862, 3.429, 19.699], [9.199, 6.574, 19.474], [5.663, 1.987, 15.387], [9.139, 1.704, 22.91], [5.55, 10.268, 18.118], [0.108, 1.707, 21.52], [2.636, 5.198, 21.321], [1.22, 6.952, 21.803], [9.575, 8.209, 14.978], [3.894, 0.952, 18.0], [0.106, 5.203, 21.517], [9.633, 8.33, 17.563], [6.849, 1.359, 17.378], [2.771, 6.09, 12.707], [2.907, 3.517, 16.288], [2.895, 5.947, 15.396], [4.569, 9.274, 16.538], [6.307, 5.605, 17.465], [2.828, 4.593, 15.464], [1.562, 0.272, 14.839], [7.264, 6.188, 16.633], [4.398, 9.206, 13.22], [9.919, 2.966, 16.441], [5.169, 1.199, 14.347], [4.991, 7.489, 12.333], [6.596, 1.191, 16.017], [6.984, 10.58, 15.348], [5.64, 1.228, 13.096], [9.536, 5.54, 14.638], [1.878, 6.827, 13.398]]}, "run_times": ["melt and quench of 2 cells with the learned potential PET-MAD, 64 runs (163 atoms): 2,008 to 6,392 s each on 4 vCPUs (AMD EPYC, Intel Xeon).", "r²SCAN relaxation, 120 runs (163 atoms): 135 to 1,587 s each on 16 vCPUs (AMD EPYC, Intel Xeon).", "HSE06 single point, 3 runs (163 atoms): 745 to 1,022 s each on 16 vCPUs (Intel Xeon)."]}